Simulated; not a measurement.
{"material": "amorphous ZrO₂ on Si", "family": "amorphous oxides melted in DFT on cubic channels", "design": {"channel": "Si", "host": "Zr", "guest": null, "share": 0.5, "nitrogen": 0}, "what": "band alignment of amorphous ZrO₂ and Si(001), as the mean of 10 stacks", "method": "A stack is periodic, with two abrupt interfaces on Si(001), and has no native oxide, interlayer, hydrogen or fixed charge. The insulator has just enough extra anions to take the electrons of the faces' cut bonds. The insulator was first melted and quenched between the faces by the learned potential PET-MAD. It was melted again by Langevin dynamics in r²SCAN (420 eV, Γ point, steps of 3 fs, every mass set to 25 u), for 3.6 ps at 4500 K, and cooled over 8.1 ps. The channel was held as the potential had left it, and its outer three planes were freed below 1100 K. Then r²SCAN relaxed it for up to about eight steps at one k-point, with the channel's inner planes held, and lined up the two sides by the potentials at their atoms. The insulator's edges are medians over 6 cells of the glass alone, which PET-MAD quenched and r²SCAN relaxed. They are from PBE0 with 1/ε∞ of exact exchange, in one snapshot of PET-MAD's zero-point and 300 K vibrations. The channel's edges are HSE06's at r²SCAN's lattice, with the valence edge raised as spin–orbit coupling raises r²SCAN's. The code is our DFT code, but for the channel's lattice and spin–orbit shift and the glass's ε∞, which are VASP's. The optical permittivity is from r²SCAN in VASP.", "check_against_measurements": {"summary": "This method failed its check, on eight pairs whose measured values were already known, all by internal photoemission in one group. The insulator's conduction edge over the channel's valence edge was 0.46 eV off about its mean miss (root mean square), where 0.35 was asked. The same stacks gave about 0.6 without the DFT melt, and one value for every pair would give 0.22. The edge lay 0.4 eV too low on silicon, on average, with ZrO₂'s 0.9 eV too low, and 0.4 eV too high on Ge and GaAs. Barriers for holes weren't scored. The channel's gap, which the barrier for electrons subtracts, is unchecked, as are the density, the permittivity and the bonds.", "properties": {}}, "caveats": ["The channel's faces keep much of the shape that the potential gave them. In trials, about three quarters of silicon's bonds to the insulator outlasted the DFT melt, and a third of Ge's and GaAs's. A silica-rich glass may melt only in part, as half or more of a silica layer's bonds outlasted it too.", "A stack has a gap if r²SCAN gives it over 0.3 eV at its one k-point. The others are averaged in, and the mean is unsound if they are the majority.", "By our own rule, a cell is partly crystallised if its cations' strongest Bragg peak is over half a perfect crystal's. Glassy ones have 0.15 to 0.4 of it, and some lie between.", "The hybrid's gaps of these glasses can miss those of real films by about 2 eV either way. Silica's is 9.9 eV against a measured 8.9 (Afanas'ev and Stesmans, 2000)."], "against_photoemission": "In this design's mean, the insulator's conduction edge over the channel's valence edge is 0.56 eV below the median of 3 series of measurements (whose values span 1.0 eV), and the barrier for holes is 0.21 eV above the median of 3 series of measurements (whose values span 0.6 eV). Without the DFT melt, the insulator's conduction edge over the channel's valence edge is 0.84 eV below the median of 3 series of measurements (whose values span 1.0 eV), and the barrier for holes is 0.49 eV above the median of 3 series of measurements (whose values span 0.6 eV).", "percent_of_stacks_with_a_gap": 100.0, "channel_gap_ev": 1.117, "values": {"electron_barrier_ev": 1.119, "hole_barrier_ev": 3.212, "insulator_gap_ev": 5.448, "density_g_cm3": 5.262, "optical_permittivity": 4.525}, "standard_errors_of_sampling": {"electron_barrier_ev": 0.055, "hole_barrier_ev": 0.052, "insulator_gap_ev": 0.046, "density_g_cm3": 0.034, "optical_permittivity": 0.04}, "standard_deviation_between_stacks_ev": 0.14, "with_the_glass_edges_from": {"r2scan": {"electron_barrier_ev": 0.692, "hole_barrier_ev": 2.45}, "hse06": {"electron_barrier_ev": 1.053, "hole_barrier_ev": 3.162}, "dielectric_dependent_pbe0_at_rest": {"electron_barrier_ev": 1.331, "hole_barrier_ev": 3.392}}, "partly_crystallised_but_counted_with_the_rest": {"stacks": "0 of 10", "cells_of_the_glass": "0 of 6"}, "without_the_dft_melt": {"electron_barrier_ev": null, "hole_barrier_ev": null, "why_null": "On silicon, melts by this potential put the conduction edges of Al₂O₃, AlN and ZrO₂ 0.9 to 1.7 eV below those from internal photoemission, so such melts' barriers are left null where the cations are mostly Al or mostly Zr."}, "definitions": "The barrier for holes is the channel's valence edge less the insulator's, and that for electrons is the insulator's conduction edge less the channel's. By our own rule, the glass's valence edge passes over one filled level for every 20 anions, which in oxides usually puts it 0.2 to 0.7 eV under the highest, and with nitrogen can put it further. Its conduction edge passes over up to as many empty levels that are spread over fewer than ten atoms.", "run_times": ["r²SCAN and HSE06 on the channel's crystal in our DFT code (8 atoms): 26 s on 16 vCPUs (Intel Xeon).", "melt, quench and vibrations of the glass with PET-MAD, 6 runs (99 atoms): 888 to 1,535 s each on 4 vCPUs (AMD EPYC, Intel Xeon).", "r²SCAN relaxation of the glass in our DFT code, 6 runs (99 atoms): 70 to 394 s each on 16 vCPUs (AMD EPYC, Intel Xeon).", "levels of the glass in our DFT code, once with HSE06 and twice with dielectric-dependent PBE0, 6 runs (99 atoms): 195 to 486 s each on 16 vCPUs (AMD EPYC, Intel Xeon).", "melt and quench of the insulator on the channel with PET-MAD, 10 runs (215 atoms): 505 to 852 s each on 16 vCPUs (AMD EPYC, Intel Xeon).", "r²SCAN dynamics of the stack in our DFT code, 390 runs (215 atoms): 417 to 3,353 s each on 16 vCPUs (AMD EPYC, Intel Xeon).", "r²SCAN relaxation of the stack in our DFT code, 20 runs (215 atoms): 92 to 447 s each on 16 vCPUs (AMD EPYC, Intel Xeon)."]}